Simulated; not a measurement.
{"formula": "La5Co6", "space_group": "Cmmm", "property": "Bader charges", "method": {"name": "r²SCAN, with Bader's analysis of the density", "program": "our DFT code", "known_error": "In our tests on over 100 crystals, our DFT code's and VASP's mean charges of an element differed by 0.01 e in the median, and by about 0.3 e at most, in perchlorates, where our DFT code's match a calculation with all the electrons."}, "notes": ["Sites are numbered by element in the order of the structure's list, and are given only where an element's atoms differ by 0.05 e or more.", "A Bader charge is not an oxidation state: in a salt it's usually smaller, and in an alloy it also counts how the atoms share the space.", "Our own script averages the atoms' charges, and gives any maximum of the density on a bond between two like atoms of a non-metal or metalloid to those atoms.", "Electrons between the atoms, as in an electride, count as an atom's unless the density has a maximum there.", "The remaining notes are on the crystal's structure and ground state.", "r²SCAN puts the magnetic metals Cr, Fe and Co too low in energy beside many of their compounds, so one that has been made can seem unstable, most of all where that element is among its competing phases.", "r²SCAN can give a metal moments that are too large, or that the real one lacks, and can choose the wrong order."], "caution": "The crystal's structure or ground state is in some doubt; see the notes after the results.", "structure": {"cell": {"a": 3.956, "b": 31.01, "c": 4.186}, "sites": [["La", "2a", 0, 0, 0], ["La", "4i", 0, 0.3914, 0], ["La", "4j", 0, 0.1973, 0.5], ["Co", "4i", 0, 0.2674, 0], ["Co", "4j", 0, 0.0742, 0.5], ["Co", "4j", 0, 0.4619, 0.5]], "relaxed_in": "r²SCAN", "starting_structure": "a calculated one from the Alexandria database"}, "values": {"mean_charges_e": {"La": 1.16, "Co": -0.97}, "charges_of_unlike_sites_e": {"La1": 1.38, "La2": 1.11, "La3": 1.11, "Co1": -1.11, "Co2": -1.07, "Co3": -0.73}, "mean_basin_volumes_Å3": {"La": 26.0, "Co": 21.1}}, "ground_state": {"method": "r²SCAN", "program": "our DFT code", "energy_above_hull_meV_per_atom": 100, "magnetic_order": "antiferromagnetic"}, "notes_on_the_results": {"notes": ["The remaining notes are on the crystal's structure and ground state.", "In its magnetic order, a distortion shifts atoms by up to 0.02 Å, which is averaged out in the structure that is given."]}, "run_times": {"this_property": ["Our DFT code, r²SCAN single point with Bader charges (22 atoms, 270 k-points, spin-polarised): 4.2 min on 16 vCPUs (AMD EPYC)."]}}